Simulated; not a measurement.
{"material": "amorphous Ge₄₀Zr₄₀Hf₂₀ oxide", "family": "optical oxide films and glasses", "design": {"base": "Hf", "second": "Ge", "second_percent": 40, "third": "Zr", "third_percent": 40, "fourth": null, "fourth_percent": 0}, "nominal_atomic_percent": {"Ge": 13.33, "Hf": 6.67, "O": 66.67, "Zr": 13.33}, "method": "One cell of this glass, which learned potentials quenched from the melt and DFT then relaxed. One cell's values scatter about the glass's. Springs kept the hot anions from pairing. So fast a quench leaves more disorder than a real glass has, and the composition may really crystallise or unmix. VASP then calculated the cells in r²SCAN+rVV10 at one k-point, without spin. A cell counts as relaxed if no force is over 0.15 eV/Å. A learned potential proposes how the ions follow a strain or a field, and directions in which it slides are pinned. That can leave one cell's modulus a fifth too high. The moduli are Voigt's averages, an upper bound. Neighbours are counted within 1.32 times the cation's usual distance to its three nearest anions, and their means are over the cations. The mean bond length averages each kind of bond's median. The formation energy is from the elements' crystals and molecules, whose runs had their own cutoff and k-meshes, with no correction. The electrons' responses are plain r²SCAN's. The spectrum is of independent electrons on a finer mesh, with the empty bands raised by HSE06's shift. Tauc's line is fitted where α is 30,000 to 200,000 per cm, and no gap is given where it ends well below the cells' lowest transitions. The index is at 633 nm, from ε∞ in a finite field, with that spectrum's dispersion.", "check_against_measurements": {"summary": "Against measurements on dense films and bulk glasses of oxides and oxynitrides, this method's mean error, and its root-mean-square error in a change, were: density 1% low and 5% (45 cases); Young's modulus 18% low and 21% (29 cases); index 1% high and 3% (34 cases); dielectric constant κ 3% low and 37% (76 cases); Tauc gap 13% low and 23% (31 cases, and 1 with no value). Over amorphous materials of all sorts, they were 1% high and 2% for 50 bond lengths, and 1% high and 13% for 53 coordination numbers. No formation energy or thermal conductivity was compared.", "properties": {"density": {"bar": "met", "least_change_taken_as_resolved": "12%"}, "Young's modulus": {"bar": "missed, with an error in a change of 21% (23% among films), against a bar of 11% and 64% for predicting no change", "least_change_taken_as_resolved": "26%"}, "refractive index": {"bar": "missed, with an error in a change of 4.1% among films, against a bar of 3.5% and 19% for predicting no change", "least_change_taken_as_resolved": "7%"}, "dielectric constant κ": {"bar": "missed, with an error in a change of 37% (45% among films), against a bar of 15% and 90% for predicting no change", "least_change_taken_as_resolved": "57%"}, "Tauc gap": {"bar": "missed, with an error in a change of 23%, against a bar of 9% and 39% for predicting no change", "least_change_taken_as_resolved": "26%"}, "mean bond length": {"bar": "missed, with an error in a change of 2.7% among films, against a bar of 2% and 22% for predicting no change", "least_change_taken_as_resolved": "4%"}, "mean coordination number": {"bar": "missed, with an error in a change of 13% (15% among films), against a bar of 10% and 69% for predicting no change", "least_change_taken_as_resolved": "17%"}}}, "known_limit": "In the comparison with measurements, five of nine films with much La or Zr had a calculated κ of 1.6 to 1.8 times the measured one, though two of LaLuO₃ had a third too little. So a rise in κ that comes from adding either may not be real.", "atoms_in_the_cell": {"Ge": 13, "Hf": 7, "O": 66, "Zr": 13}, "density_g_per_cm3": 5.634, "youngs_modulus_gpa": 117.198, "mean_coordination": 5.515, "mean_bond_length_angstrom": 2.018, "formation_energy_ev_per_atom": -2.906, "bulk_modulus_gpa": 97.673, "shear_modulus_gpa": 45.076, "failures": [], "structure_from_the_learned_potential": {"cubic_cell_side_angstrom": 10.983, "positions_angstrom": {"Ge": [[8.731, 3.556, 10.691], [10.853, 7.662, 4.452], [0.702, 8.133, 7.728], [7.068, 1.175, 3.696], [7.483, 4.52, 8.1], [4.148, 1.786, 3.828], [5.099, 10.033, 6.587], [5.243, 6.055, 4.554], [0.356, 4.43, 4.639], [2.493, 3.234, 6.269], [7.437, 5.649, 1.476], [3.922, 7.3, 7.41], [8.761, 7.175, 7.079]], "Hf": [[2.099, 6.351, 10.261], [4.354, 4.157, 9.148], [1.294, 0.897, 2.065], [10.414, 5.503, 2.156], [1.82, 0.14, 7.488], [3.178, 4.224, 2.032], [10.113, 2.245, 7.44]], "O": [[2.069, 4.309, 9.885], [5.85, 5.061, 8.122], [5.857, 7.389, 3.545], [9.042, 0.667, 8.684], [0.921, 9.943, 3.074], [10.929, 1.087, 0.428], [3.459, 10.623, 6.178], [1.521, 7.898, 4.877], [10.454, 7.621, 6.58], [0.675, 1.314, 8.909], [1.847, 2.745, 1.339], [7.648, 8.913, 2.296], [2.944, 0.58, 3.425], [6.094, 0.153, 10.266], [9.586, 8.872, 4.463], [8.752, 7.626, 8.731], [2.106, 10.449, 0.834], [5.016, 8.627, 7.711], [3.59, 6.203, 8.75], [7.406, 3.946, 1.051], [7.942, 2.882, 7.593], [8.666, 9.576, 10.619], [6.055, 6.435, 0.896], [10.083, 3.895, 3.441], [8.91, 6.407, 0.787], [2.889, 8.159, 10.956], [4.099, 1.105, 0.54], [8.035, 10.832, 4.263], [8.097, 4.897, 9.694], [6.766, 0.85, 1.969], [10.142, 3.635, 5.912], [5.691, 2.65, 9.389], [7.887, 2.006, 10.64], [0.495, 6.514, 0.51], [4.667, 2.802, 2.496], [5.527, 9.475, 5.0], [3.165, 10.779, 8.892], [4.173, 6.536, 5.873], [10.23, 3.958, 0.665], [10.056, 3.228, 9.324], [4.415, 3.893, 0.235], [10.842, 1.281, 3.346], [0.396, 9.776, 8.309], [8.3, 5.666, 3.027], [0.482, 7.051, 9.075], [5.551, 1.148, 4.594], [1.608, 4.688, 5.875], [6.164, 0.171, 7.323], [5.255, 9.121, 0.81], [9.744, 0.795, 6.232], [1.336, 4.849, 3.058], [6.473, 4.958, 5.025], [8.471, 5.431, 6.901], [1.315, 1.979, 6.607], [10.303, 5.975, 4.632], [7.801, 2.664, 4.083], [3.101, 5.959, 1.024], [7.621, 7.829, 6.004], [2.388, 8.228, 7.34], [10.972, 7.455, 2.665], [0.05, 9.094, 0.002], [4.217, 5.552, 3.213], [3.291, 3.024, 4.714], [3.544, 3.229, 7.613], [1.0, 10.372, 5.687], [3.113, 8.495, 2.772]], "Zr": [[7.324, 8.813, 4.255], [7.086, 10.042, 0.82], [10.354, 10.814, 9.946], [3.843, 10.341, 10.697], [8.415, 4.379, 4.731], [9.774, 7.621, 10.44], [5.706, 2.253, 0.512], [2.495, 9.615, 4.461], [1.396, 8.581, 1.496], [10.253, 10.888, 4.594], [7.063, 1.18, 8.756], [4.497, 7.373, 1.749], [0.727, 2.869, 10.479]]}}, "structure_relaxed_by_dft": {"cubic_cell_side_angstrom": 10.934, "positions_angstrom": {"Ge": [[8.692, 3.526, 10.66], [10.816, 7.623, 4.45], [0.708, 8.102, 7.676], [7.031, 1.165, 3.688], [7.438, 4.504, 8.071], [4.133, 1.78, 3.816], [5.092, 9.995, 6.533], [5.221, 6.016, 4.549], [0.349, 4.396, 4.616], [2.477, 3.247, 6.241], [7.386, 5.632, 1.48], [3.923, 7.276, 7.382], [8.704, 7.148, 7.033]], "Hf": [[2.081, 6.325, 10.212], [4.328, 4.135, 9.123], [1.28, 0.888, 2.064], [10.354, 5.491, 2.157], [1.821, 0.146, 7.449], [3.162, 4.207, 2.033], [10.073, 2.233, 7.411]], "O": [[2.089, 4.28, 9.843], [5.811, 5.071, 8.097], [5.846, 7.33, 3.51], [9.008, 0.668, 8.651], [0.909, 9.903, 3.061], [10.874, 1.087, 0.447], [3.459, 10.614, 6.141], [1.535, 7.863, 4.872], [10.401, 7.592, 6.535], [0.688, 1.309, 8.881], [1.854, 2.724, 1.344], [7.638, 8.839, 2.251], [2.939, 0.57, 3.4], [6.046, 0.115, 10.195], [9.534, 8.825, 4.44], [8.687, 7.616, 8.678], [2.096, 10.402, 0.823], [5.029, 8.596, 7.671], [3.569, 6.174, 8.71], [7.377, 3.919, 1.069], [7.897, 2.865, 7.556], [8.638, 9.525, 10.559], [6.015, 6.4, 0.848], [10.02, 3.871, 3.411], [8.864, 6.374, 0.796], [2.875, 8.123, 10.881], [4.072, 1.119, 0.535], [8.0, 10.77, 4.24], [8.072, 4.881, 9.661], [6.714, 0.828, 1.967], [10.098, 3.61, 5.884], [5.671, 2.646, 9.351], [7.843, 1.968, 10.618], [0.475, 6.486, 0.497], [4.675, 2.802, 2.498], [5.46, 9.409, 4.932], [3.175, 10.741, 8.839], [4.123, 6.523, 5.833], [10.198, 3.946, 0.668], [10.006, 3.2, 9.293], [4.408, 3.904, 0.25], [10.797, 1.304, 3.357], [0.39, 9.741, 8.262], [8.241, 5.665, 3.041], [0.472, 7.008, 9.016], [5.522, 1.139, 4.607], [1.589, 4.704, 5.87], [6.187, 0.163, 7.246], [5.225, 9.084, 0.831], [9.698, 0.772, 6.221], [1.328, 4.829, 3.042], [6.421, 4.905, 5.055], [8.448, 5.397, 6.873], [1.296, 1.986, 6.581], [10.254, 5.94, 4.61], [7.762, 2.654, 4.055], [3.055, 5.942, 1.034], [7.547, 7.771, 5.956], [2.402, 8.236, 7.325], [10.931, 7.428, 2.658], [0.051, 9.045, 10.928], [4.199, 5.52, 3.203], [3.233, 3.023, 4.661], [3.552, 3.194, 7.565], [1.012, 10.326, 5.66], [3.106, 8.469, 2.755]], "Zr": [[7.296, 8.758, 4.206], [7.054, 9.995, 0.801], [10.321, 10.764, 9.904], [3.843, 10.295, 10.642], [8.373, 4.36, 4.725], [9.713, 7.573, 10.38], [5.684, 2.258, 0.526], [2.524, 9.569, 4.439], [1.386, 8.542, 1.481], [10.217, 10.832, 4.577], [7.034, 1.167, 8.712], [4.475, 7.331, 1.744], [0.734, 2.854, 10.45]]}}, "run_times": ["melt and quench on the learned potential PET-MAD-S 1.6 (with VASP's single points, to correct its pressure), 6 runs (96 to 99 atoms): 3,349 to 8,182 s each on 4 vCPUs (AMD EPYC, Intel Xeon).", "r²SCAN+rVV10 relaxation in VASP, 6 runs (96 to 99 atoms): 535 to 903 s each on 16 vCPUs (AMD EPYC).", "r²SCAN response to a field in VASP, 4 runs (96 to 99 atoms): 1,412 to 2,053 s each on 16 vCPUs (AMD EPYC).", "r²SCAN+rVV10 force constants in VASP, 4 runs (96 to 99 atoms): 1,031 to 1,836 s each on 16 vCPUs (AMD EPYC).", "r²SCAN+rVV10 elastic constants in VASP, 6 runs (96 to 99 atoms): 1,391 to 2,886 s each on 16 vCPUs (AMD EPYC, Intel Xeon).", "HSE06 levels in VASP, 4 runs (96 to 99 atoms): 290 to 626 s each on 16 vCPUs (AMD EPYC, Intel Xeon).", "r²SCAN optical spectrum in VASP, 4 runs (96 to 99 atoms): 887 to 1,224 s each on 16 vCPUs (AMD EPYC)."]}